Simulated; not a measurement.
{"material": "amorphous Ge₁₇Ag₅Se₅₀S₂₈", "nominal_atomic_percent": {"Ag": 5.0, "Ge": 17.0, "S": 28.0, "Se": 50.0}, "how_its_cells_were_made": "The learned potential PET-MAD-S 1.6 cooled 6 melts of about 100 atoms (starting temperature 1100 to 1300 K) at 13 to 15 K/ps, under 1 GPa and with its pressure corrected to DFT's, to 45% of their starting temperature, and then to 300 K in a few ps. VASP, in r²SCAN+rVV10 without spin, then relaxed each glass's atoms and volume at 0 K. The melts were cooled under a load, which was chosen to bring six trial glasses near their measured densities. So fast a quench leaves more disorder than a real glass has, and the composition may really crystallise or unmix.", "cell": "Number 1 of 6. One cell's values scatter about the glass's.", "atoms_in_the_cell": {"Ag": 4, "Ge": 17, "S": 28, "Se": 50}, "structure": {"method": "A learned potential's quench, last relaxed in r²SCAN+rVV10 by our DFT code.", "cubic_cell_side_angstrom": 14.225, "positions_angstrom": {"Ag": [[5.25, 0.74, 9.39], [8.82, 2.46, 9.78], [4.98, 3.66, 10.2], [3.93, 0.12, 2.45]], "Ge": [[5.13, 3.44, 3.33], [8.15, 10.84, 11.79], [12.26, 12.11, 3.69], [2.11, 2.45, 14.2], [12.59, 4.27, 3.89], [2.45, 7.25, 11.97], [0.3, 4.43, 11.96], [0.78, 12.02, 10.36], [6.05, 12.37, 5.33], [12.38, 6.73, 1.14], [5.32, 2.67, 6.29], [4.08, 0.52, 12.89], [11.29, 1.21, 3.29], [12.46, 14.21, 9.61], [11.36, 8.97, 13.64], [14.11, 6.28, 9.74], [3.48, 10.52, 12.6]], "S": [[3.48, 0.06, 10.87], [8.6, 10.56, 6.47], [10.73, 13.86, 11.01], [9.89, 2.56, 4.45], [12.54, 4.65, 0.35], [4.08, 2.79, 13.23], [13.4, 3.77, 5.92], [10.55, 10.67, 3.4], [8.74, 10.72, 13.97], [13.13, 2.36, 2.79], [4.06, 9.98, 3.82], [7.68, 5.0, 8.2], [0.33, 2.4, 12.83], [7.77, 7.38, 6.0], [1.22, 4.48, 9.93], [4.15, 8.09, 3.11], [4.82, 10.25, 10.81], [6.21, 4.32, 5.07], [10.77, 11.1, 14.02], [3.28, 8.53, 13.6], [11.63, 13.9, 4.88], [12.53, 2.05, 8.91], [10.36, 4.43, 3.74], [5.71, 7.93, 1.71], [0.12, 14.1, 10.76], [12.68, 5.56, 11.33], [13.44, 8.34, 14.22], [8.95, 5.83, 6.86]], "Se": [[10.03, 10.4, 10.43], [8.11, 12.74, 6.49], [3.7, 3.45, 7.94], [5.8, 10.01, 5.28], [6.88, 2.45, 11.44], [4.33, 7.08, 8.61], [0.43, 9.7, 3.3], [10.75, 8.38, 11.41], [0.98, 8.29, 10.44], [12.09, 4.91, 7.26], [7.32, 4.29, 12.89], [2.43, 12.36, 5.75], [6.82, 1.34, 7.47], [13.8, 10.93, 5.12], [13.36, 12.52, 1.59], [2.84, 11.84, 9.17], [10.17, 7.53, 0.92], [7.49, 0.76, 3.45], [6.64, 2.25, 1.87], [2.36, 0.08, 0.36], [1.24, 11.53, 2.12], [10.38, 4.14, 14.13], [4.34, 13.44, 6.59], [6.15, 13.01, 3.0], [5.88, 13.3, 13.63], [2.34, 10.54, 7.29], [10.57, 10.2, 5.59], [7.1, 6.43, 2.5], [12.52, 12.52, 7.92], [9.18, 13.3, 9.45], [8.88, 5.51, 11.64], [13.22, 10.81, 9.38], [13.25, 6.97, 7.68], [1.22, 11.24, 12.55], [1.59, 5.68, 13.49], [10.36, 0.11, 1.36], [11.9, 0.81, 13.97], [2.98, 5.61, 7.34], [3.77, 1.91, 4.52], [6.44, 9.16, 11.9], [7.42, 13.0, 10.99], [8.55, 7.61, 3.98], [4.37, 6.3, 10.8], [10.71, 2.35, 12.64], [10.53, 2.23, 7.95], [3.8, 4.92, 2.01], [7.59, 6.45, 9.91], [1.87, 3.6, 2.06], [13.41, 6.42, 3.28], [4.55, 11.59, 0.27]]}}, "density": {"method": "The volume that VASP's r²SCAN+rVV10 gave after the learned potential's quench.", "known_error": "It was about 4% under the measured density in 32 chalcogenide glasses and films.", "g_per_cm3": 3.76}, "thermal_conductivity": {"method": "Calculated by the harmonic theory of Allen and Feldman, in r²SCAN+rVV10 without spin, by our plane-wave PAW DFT code. That relaxed the cell's atoms again at its volume, to 0.003 eV/Å, and found its force constants by perturbation theory, at 420 eV and Γ. They were interpolated to 4×4×4 wavevectors, with the long-ranged forces of the Born charges. A mode's diffusivity sums its couplings to the others by the heat flux, and we gave that sum's delta function a Gaussian's standard deviation of 0.46 meV, which is four spacings of the lower half of the modes. The modes have Bose–Einstein statistics, and the structure is frozen at every temperature. Anharmonicity, the long free paths of sound waves, any electrons' heat and a film's interfaces are left out.", "known_error": "It usually reads low, and it failed its check on changes. For about 35 chalcogenide glasses and films at room temperature, it gave a median of about 0.75 of the measured value, and 0.6 to 1.15 for eight in ten. Most bulk selenides read about 0.7, as did Ge₂Sb₂Te₅, the best-measured film, while one laboratory's films and two Te-rich glasses mostly read high. It followed the changes among bulk Ge–Ga–Se glasses, but among like tellurides it did worse than assuming none. Other temperatures are unchecked, and many such glasses soften or crystallise below 600 K.", "at_300_k_w_per_m_k": 0.133, "along_x_y_and_z_at_300_k_w_per_m_k": [0.133, 0.144, 0.121], "by_temperature_w_per_m_k": {"100 K": 0.12, "150 K": 0.127, "200 K": 0.13, "250 K": 0.132, "300 K": 0.133, "400 K": 0.134, "500 K": 0.134, "600 K": 0.135}}, "dielectric_response": {"method": "Perturbation theory in r²SCAN+rVV10 by our DFT code, on one shifted k-point, with the ions' part from the harmonic modes at Γ. One soft mode can dominate that part in a cell.", "known_error": "These weren't checked against measurements, and defect levels in a quenched cell's gap can inflate them. In 99 chalcogenide cells the electronic constant was a median 6% above that of a method in VASP, and the static one 9%.", "electronic_dielectric_constant": 6.04, "static_dielectric_constant": 8.01, "mean_born_charges_e": {"Ag": 0.8, "Ge": 2.5, "S": -0.89, "Se": -0.42}}, "run_times": ["r²SCAN+rVV10 relaxation, perturbation theory with a field and Allen–Feldman sums in our DFT code (99 atoms): 3,007 s on 16 vCPUs (AMD EPYC)."]}